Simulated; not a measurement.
{"property": "migration barrier, by several methods", "host": "TiO2", "host_structure": "anatase", "defect": "interstitial As", "charge": 5, "unpaired_electrons": 0, "definition": "The highest point of the lowest path that was found on which the guest can travel without end in at least one direction, counted from the defect's lowest form (a form is a relaxed local minimum), at a fixed charge and spin. As for diffusion in equilibrium, the path needn't pass through that form, though a guest that starts there has to get out of it first. The guest may take a host atom's site while that atom stays beside it (within 3.3 Å for the lowest form, unless the path has a lower one, and about 4.7 Å on the way, or 0.3 Å more in the larger cell). It leaves out the energy to form the defect, and any trapping at others. That path is r²SCAN's, for travel in all three dimensions. A rough first look in r²SCAN tried the charges +5, +3, +1 and −1, and set aside +1, for which it had no lowest form that held its carriers. This one was taken as the lowest of the rest over part of the gap. It needn't be the stable one at a given Fermi level.", "in_every_method": "The structures are r²SCAN's, in fixed supercells on the host's r²SCAN lattice, and the other methods' values are at those. A method shares the doubts of those that it builds on. There is no zero-point, thermal or spin–orbit term, and the two functionals have no added dispersion term. The values are for supercells with no spin polarisation, and a state with opposite moments on two parts of the defect can be lower. A charged cell has a uniform background, and no correction, which would nearly cancel in a barrier.", "check_against_measurements": "The only measured barriers of interstitials in oxides were of H, Li and He in TiO₂, SnO₂ and In₂O₃. The methods agreed far better with each other than with those. The search can miss a lower form or path, which no later method would mend, and a measured barrier can include trapping or be along a harder direction.", "methods": [{"method": "r²SCAN", "program": "dft", "how": "Plane-wave PAW DFT, on the host's r²SCAN lattice, with the supercell fixed and all atoms free. Forms were relaxed from many starts and joined by climbing-image elastic bands, in r²SCAN at 420 eV, in 96 sites with one mean-value k-point. The search then went on from its low forms and hops in 216 sites with one mean-value k-point. In all it took 66 relaxations and 45 bands in r²SCAN. r²SCAN's barrier is from single points on the deciding structures, at 520 eV with 2×2×2 k-points. Those runs were made earlier, and aren't among the times below.", "known_error": "It missed 5 measured barriers in oxides by 0.42 eV on average (at worst 1.16 too low).", "barrier_eV": 1.75}, {"method": "HSE06", "program": "dft", "how": "r²SCAN's value, plus the change from r²SCAN to HSE06 in self-consistent single points, in 96 sites at 520 eV with one mean-value k-point.", "known_error": "It missed 5 measured barriers in oxides by 0.44 eV on average (at worst 1.17 too low).", "barrier_eV": 1.88}, {"method": "RPA+ on r²SCAN's orbitals", "program": "dft", "how": "r²SCAN's value, plus the change from r²SCAN to exact exchange with random-phase correlation and a local short-range correction, evaluated once on r²SCAN's orbitals. That is for the whole cell of 96 sites at 500 eV, without the cores' correlation, at the one k-point (½, ½, 0).", "known_error": "It missed 5 measured barriers in oxides by 0.47 eV on average (at worst 1.16 too low). Another k-point moved its change by up to 0.24 eV in a test with a small gap, and by 0.03 or less in four others.", "barrier_eV": 1.78, "each_run_with_its_scf": ["24.1 minutes on 32 vCPUs, with 27 GiB", "27.6 minutes on 32 vCPUs, with 27 GiB"]}, {"method": "RPA+ on HSE06's orbitals", "program": "dft", "how": "HSE06's value, plus the change from HSE06 to exact exchange with random-phase correlation and a local short-range correction, evaluated once on HSE06's orbitals. That is for the whole cell of 96 sites at 500 eV, without the cores' correlation, at the one k-point (½, ½, 0).", "known_error": "It missed 5 measured barriers in oxides by 0.47 eV on average (at worst 1.16 too low). Other k-points moved its change by up to 0.05 eV in five hops in Si and Ge.", "barrier_eV": 1.84, "each_run_with_its_scf": ["31.7 minutes on 32 vCPUs, with 37 GiB", "35.6 minutes on 32 vCPUs, with 37 GiB"]}, {"method": "CCSD(T) embedded in RPA+", "program": "dft", "how": "The value in RPA+ on HSE06's orbitals, plus the change when coupled cluster with singles, doubles and perturbative triples replaces it for 50 electrons on and around 1 As and 5 O, in the same cell and at the same k-point. It keeps about 8 to 11 virtual natural orbitals for each occupied one, with an MP2 correction for more. The rest of the crystal stays in RPA+.", "known_error": "It missed 5 measured barriers in oxides by 0.46 eV on average (at worst 1.13 too low). A larger region or more virtual orbitals moved it by up to 0.03 eV in five simple closed-shell hops.", "barrier_eV": 1.81, "each_run_with_its_scf_and_rpa": ["71.2 minutes on 32 vCPUs, with 37 GiB", "66.9 minutes on 32 vCPUs, with 37 GiB"]}], "warnings_in_those_runs": {"correlation_precision": "With these settings, the correlated method runs partly below double precision."}, "structures": {"about": "r²SCAN's places in the smaller cell, in Å, of the atoms near the change, at the minimum and then at the saddle, where like atoms are paired by nearness. The saddle needn't lie beside the minimum, so the arrows needn't show a single hop, and an atom's periodic image may be nearer to the guest than the place that is shown. A star marks CCSD(T)'s region.", "unit_cell_ang": [[3.778, 0.0, 0.0], [0.0, 3.778, 0.0], [0.0, 0.0, 9.583]], "supercell_ang": [[-7.556, -7.556, 0.0], [7.556, -7.556, 0.0], [0.0, 7.556, 9.583]], "atoms": ["As* 0.00 0.00 0.00 → 0.01 0.68 0.49", "O* 0.00 0.00 1.72 → 0.00 0.00 2.07", "O* 0.00 1.62 -0.66 → 0.00 2.04 -0.57", "O* 1.80 0.00 -0.13 → 1.50 0.00 -0.11", "O* 0.00 -1.62 -0.66 → 0.00 -2.06 -0.82", "O* -1.80 0.00 -0.13 → -1.49 0.01 -0.10", "O 2.01 1.88 1.52 → 1.76 1.82 1.45", "O -2.01 1.88 1.52 → -1.78 1.83 1.46", "Ti 2.08 0.00 2.02 → 2.12 -0.09 2.08", "Ti 2.08 2.06 -0.44 → 2.15 2.11 -0.49", "Ti -2.08 2.06 -0.44 → -2.14 2.11 -0.49", "Ti -2.08 0.00 2.02 → -2.12 -0.08 2.08", "Ti -2.08 -2.06 -0.44 → -1.90 -2.03 -0.46", "Ti 2.08 -2.06 -0.44 → 1.90 -2.04 -0.47", "O 2.01 -1.88 1.52 → 2.02 -1.88 1.53", "O -2.01 -1.88 1.52 → -2.03 -1.88 1.53", "O 0.00 0.00 -3.17 → 0.00 -0.01 -3.15"]}, "run_times": ["r²SCAN single point, in the DFT code, 2 runs (97 atoms): 12 to 14 s each on 16 vCPUs (AMD EPYC).", "HSE06 single point, in the DFT code, 2 runs (97 atoms): 58 to 66 s each on 16 vCPUs (AMD EPYC).", "RPA+ single point on r²SCAN's orbitals, in the DFT code, 2 runs (97 atoms): 1,450 to 1,661 s each on 32 vCPUs (AMD EPYC).", "RPA+ single point on HSE06's orbitals, in the DFT code, 2 runs (97 atoms): 1,902 to 2,141 s each on 32 vCPUs (AMD EPYC).", "CCSD(T) within RPA+ single point on HSE06's orbitals, in the DFT code, 2 runs (97 atoms): 4,014 to 4,277 s each on 32 vCPUs (AMD EPYC)."]}